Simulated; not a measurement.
{"formula": "GeTe2", "space_group": "I-42d", "property": "Seebeck coefficient against doping and temperature", "of": {"carriers": "electrons"}, "method": {"name": "Boltzmann equation at a constant relaxation time, on HSE06's bands with spin–orbit coupling, as our own script fitted them to its levels and r²SCAN's", "program": "The DFT code and BoltzTraP2 26.3.1", "known_error": "In our tests on 16 doped crystals with gaps under 1 eV in r²SCAN, it missed 66 measured coefficients by 20 μV/K in the median, and nine in ten by under 70."}, "notes": ["Each mass is that of one parabolic band with as many electrons and the same conductivity or Seebeck coefficient. Those are of the electrons alone, and count the undoped crystal's own among them.", "The values without an axis are for grains of all orientations side by side.", "While one sign of carrier conducts, the coefficient depends on how the relaxation time changes with energy, and not on its length. The second set of values has scattering in proportion to the density of states, which in doped crystals missed measurements by more, nearly always falling short, and sometimes had the wrong sign.", "The highest power factor is sought among the dopings of 10¹⁷ to 10²¹ per cm³ that give the coefficient the carriers' own sign, and leave the Fermi level within 0.5 eV of the gap.", "Doping only moves the Fermi level in the static crystal's bands, which is crude at 10²¹ per cm³. Phonon drag and polarons are left out, and whether the crystal can be so doped or so heated isn't calculated.", "The remaining notes are on the crystal's structure and ground state.", "With spin–orbit coupling a gap in r²SCAN+rVV10 is usually too narrow, so it needn't be nearer the real one than the gap without."], "caution": "Some of these results are doubtful; see the notes after them.", "structure": {"cell": {"a": 6.147, "c": 10.747}, "sites": [["Ge", "4a", 0, 0, 0], ["Te", "8d", 0.2611, 0.25, 0.125]], "relaxed_in": "r²SCAN+rVV10", "starting_structure": "a calculated one from the Alexandria database"}, "values": {"net_doping_per_cm3": [1e+18, 1e+19, 1e+20, 1e+21], "seebeck_coefficient_microvolt_per_K": {"300 K": [-440, -245, -86, -23], "600 K": [-518, -331, -150, -50], "900 K": [-212, -371, -199, -78]}, "seebeck_coefficient_with_scattering_by_density_of_states_microvolt_per_K": {"300 K": [-399, -204, -54, 9], "600 K": [-463, -280, -102, 11], "900 K": [-150, -310, -140, 2]}, "seebeck_coefficient_by_axis_microvolt_per_K": {"a": {"300 K": [-438, -243, -86, -24], "600 K": [-519, -331, -151, -52], "900 K": [-218, -372, -200, -80]}, "c": {"300 K": [-443, -248, -85, -23], "600 K": [-516, -331, -148, -48], "900 K": [-200, -368, -196, -74]}}, "conductivity_over_relaxation_time_1e18_per_ohm_m_s": {"300 K": [0.064, 0.64, 6.3, 42], "600 K": [0.063, 0.62, 6.0, 41], "900 K": [0.15, 0.59, 5.6, 39]}, "conductivity_over_relaxation_time_by_axis_1e18_per_ohm_m_s": {"a": {"300 K": [0.064, 0.64, 6.2, 43], "600 K": [0.063, 0.62, 6.0, 42], "900 K": [0.15, 0.59, 5.6, 40]}, "c": {"300 K": [0.063, 0.64, 6.4, 42], "600 K": [0.063, 0.62, 6.0, 40], "900 K": [0.15, 0.6, 5.5, 38]}}, "undoped_seebeck_coefficient_microvolt_per_K": {"300 K": -4, "600 K": -48, "900 K": -46}, "undoped_seebeck_coefficient_with_scattering_by_density_of_states_microvolt_per_K": {"300 K": 406, "600 K": 94, "900 K": -6}, "undoped_seebeck_coefficient_by_axis_microvolt_per_K": {"a": {"300 K": -166, "600 K": -82, "900 K": -52}, "c": {"300 K": 226, "600 K": 9, "900 K": -35}}, "undoped_conductivity_over_relaxation_time_1e18_per_ohm_m_s": {"300 K": 9.7e-06, "600 K": 0.0099, "900 K": 0.14}, "undoped_conductivity_over_relaxation_time_by_axis_1e18_per_ohm_m_s": {"a": {"300 K": 8.6e-06, "600 K": 0.0094, "900 K": 0.13}, "c": {"300 K": 1.2e-05, "600 K": 0.011, "900 K": 0.14}}, "undoped_carriers_of_each_sign_per_cm3": {"300 K": 74000000000000.0, "600 K": 8.4e+16, "900 K": 1.3e+18}, "fermi_level_above_the_conduction_band_bottom_eV": {"300 K": [-0.07, 0.0, 0.11, 0.45], "600 K": [-0.19, -0.07, 0.09, 0.43], "900 K": [-0.29, -0.15, 0.05, 0.4]}, "conductivity_mass_in_electron_masses": {"300 K": [0.44, 0.44, 0.45, 0.66], "600 K": [0.45, 0.45, 0.47, 0.68], "900 K": [0.49, 0.49, 0.51, 0.72]}, "seebeck_mass_in_electron_masses": {"300 K": [0.66, 0.65, 0.65, 0.77], "600 K": [0.65, 0.65, 0.66, 0.85], "900 K": [0.67, 0.67, 0.68, 0.9]}, "highest_power_factor_over_relaxation_time_1e10_W_per_m_K2_s": {"300 K": 5.0, "600 K": 13, "900 K": null}, "doping_at_that_power_factor_per_cm3": {"300 K": 4e+19, "600 K": 1e+20, "900 K": null}, "seebeck_coefficient_at_that_power_factor_microvolt_per_K": {"300 K": -135, "600 K": -140, "900 K": null}, "gap_of_these_bands_eV": 0.61}, "ground_state": {"method": "r²SCAN+rVV10", "program": "dft", "energy_above_hull_meV_per_atom": 25, "magnetic_order": "none"}, "notes_on_the_results": {"notes": ["The bands are r²SCAN's, corrected by a fit to HSE06's own levels at 53 k-points. Near the edges the fit misses a point that is left out of it by about 4 meV, on average.", "The bands have a gap of 0.61 eV, against a gap of 0.25 eV in r²SCAN with spin–orbit coupling. HSE06 was made self-consistent on a thin k-mesh, which can widen a narrow gap by about 0.05 eV.", "Within 0.3 eV of their bottom, the conduction bands have minima at the zone-boundary point k = (0, 0, 1) (one valley, shared by 2 bands). Here k is in the reciprocal axes of the conventional cell. Valleys with a barrier of under 15 meV between them count as one. Where two bands cross, the interpolation can make the crossing look like a valley.", "The sums count the calculated bands' states within 1.2 eV of the band edges, with BoltzTraP2's limit on the Fermi function's argument (fd._FD_XMAX) set to 60. For the second set, our script finds the mean squared velocity at each energy in bins of 0.005 meV, on up to eight randomly shifted k-meshes.", "BoltzTraP2 interpolated the bands from 158 k-points that symmetry leaves distinct, and misses further points near the edges by about 2 meV. As a check, the sums were repeated with those further points in the interpolation, with other random shifts. That changes the given tables of Seebeck coefficients and conductivities by 4% or less, with a coefficient's size taken as at least 86 μV/K and at most 500. Any that it changes by over 10%, or doesn't give, is null, as is an axis's coefficient wherever its conductivity is. So is any mass or power factor that rests on one, or itself changes by over 10%, or whose best doping isn't settled.", "The undoped crystal's own electrons and holes change the coefficient by 10 μV/K or more up to 10¹⁹ per cm³ at 900 K, and the second set's often at heavier doping and lower temperature too. Those values hang on the gap, and on giving electrons and holes the same relaxation time.", "The undoped values hang on the gap, and the coefficient above all on the assumption that electrons and holes have the same relaxation time. At 300 and 600 K the two sets disagree even in its sign, so the bands alone don't settle it. At 300 and 600 K they hold only for a perfect crystal, since a real one's defects can outnumber so few carriers.", "The remaining notes are on the crystal's structure and ground state.", "In r²SCAN+rVV10, a gap as narrow as this crystal's is often half the real one, or less."]}, "run_times": {"this_property": ["r²SCAN single point, 2 runs (6 atoms): 12 s (200 k-points) and 13 s (75 k-points) on 4 vCPUs (AMD EPYC).", "r²SCAN single point with band energies, 2 runs (6 atoms, 5×5×5 k-mesh): 10 s (bands at 6 k-points) and 29 s (bands at 70 k-points) on 4 vCPUs (AMD EPYC).", "r²SCAN+SOC single point with band energies, 3 runs (6 atoms, 5×5×5 k-mesh): from 16 s (bands at 27 k-points) to 35 s (bands at 96 k-points) on 16 vCPUs (AMD EPYC), summing to 78 s.", "r²SCAN+SOC single point with band energies, 3 runs (6 atoms, 5×5×5 k-mesh): from 38 s (bands at 3 k-points) to 44 s (bands at 4 k-points) on 4 vCPUs (AMD EPYC), summing to 2.0 min.", "Gaussian-process model of a hybrid's correction to the bands, 3 runs: 2 to 3 s each on 4 vCPUs (AMD EPYC), summing to 7 s.", "HSE06+SOC single point with band energies, 2 runs (6 atoms, 16 k-points, light settings): 3.0 min (bands at 20 k-points) and 4.0 min (bands at 28 k-points) on 16 vCPUs (AMD EPYC).", "BoltzTraP2, band interpolation and Boltzmann transport, 2 runs (6 atoms, 12 bands): 22 s (198 irreducible k-points) and 33 s (158 irreducible k-points) on 4 vCPUs (AMD EPYC).", "BoltzTraP2, band interpolation and search for valleys (6 atoms, 12 bands, 158 irreducible k-points): 12 s on 4 vCPUs (AMD EPYC).", "Together these used 2.5 vCPU-hours."]}}